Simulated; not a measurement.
{"material": "amorphous As₃₄Ge₃₀Te₃₆", "nominal_atomic_percent": {"As": 34.0, "Ge": 30.0, "Te": 36.0}, "how_its_cells_were_made": "A learned potential (a NEP) cooled 6 melts of about 100 atoms (starting temperature 1200 K) at 0.7 K/ps, under 0.3 GPa, and another, PET-MAD, annealed them. VASP, in r²SCAN+rVV10 without spin, then relaxed each glass's atoms and volume at 0 K. The melts were cooled under a load, which was chosen to bring six trial glasses near their measured densities. So fast a quench leaves more disorder than a real glass has, and the composition may really crystallise or unmix.", "cell": "Number 1 of 6. One cell's values scatter about the glass's.", "atoms_in_the_cell": {"As": 34, "Ge": 30, "Te": 36}, "structure": {"method": "A learned potential's quench, last relaxed in r²SCAN+rVV10 by our DFT code.", "cubic_cell_side_angstrom": 14.31, "positions_angstrom": {"As": [[1.54, 10.96, 8.56], [11.21, 9.62, 11.18], [8.67, 14.04, 8.48], [7.93, 4.56, 4.63], [7.46, 1.86, 7.82], [2.78, 5.28, 13.82], [9.27, 1.63, 11.95], [7.23, 2.9, 12.57], [14.1, 12.56, 9.31], [1.43, 4.31, 5.22], [0.72, 10.36, 12.32], [4.92, 3.95, 7.4], [2.59, 8.89, 13.07], [3.52, 7.64, 6.51], [12.46, 7.58, 13.72], [5.85, 0.66, 6.37], [10.88, 8.77, 0.82], [6.0, 7.58, 9.06], [4.25, 10.97, 10.55], [13.31, 6.74, 6.35], [5.4, 7.18, 5.05], [3.29, 8.68, 10.69], [0.93, 9.16, 10.09], [3.92, 11.43, 6.4], [11.01, 0.02, 9.28], [8.0, 6.39, 8.19], [5.61, 12.87, 3.0], [9.61, 9.54, 13.19], [1.11, 6.94, 13.0], [9.2, 8.03, 6.8], [5.02, 2.7, 5.19], [14.09, 8.63, 4.95], [2.06, 5.74, 3.31], [0.06, 7.47, 0.94]], "Ge": [[13.2, 0.19, 12.93], [10.66, 2.41, 9.92], [2.88, 5.29, 6.94], [6.12, 10.48, 12.06], [12.1, 10.88, 0.84], [6.56, 5.51, 6.41], [5.2, 5.38, 10.2], [1.2, 1.89, 2.37], [2.5, 12.02, 11.95], [7.18, 13.73, 4.7], [8.93, 2.78, 6.05], [11.54, 7.99, 7.65], [6.56, 2.19, 2.14], [6.87, 6.86, 0.48], [7.27, 8.69, 10.8], [2.12, 7.92, 4.54], [11.71, 3.67, 1.86], [4.23, 13.56, 7.79], [6.94, 9.29, 5.22], [14.1, 2.62, 13.03], [0.73, 3.28, 9.74], [2.59, 2.08, 4.8], [7.55, 11.89, 1.62], [9.4, 6.58, 4.83], [5.15, 10.85, 4.33], [0.09, 10.39, 6.62], [5.04, 0.45, 13.54], [7.75, 0.08, 10.74], [0.1, 13.9, 7.22], [12.5, 0.04, 2.21]], "Te": [[8.27, 11.69, 5.97], [9.29, 0.92, 4.15], [4.62, 5.41, 3.09], [2.28, 3.27, 12.08], [8.01, 4.01, 0.57], [11.93, 0.25, 6.81], [7.71, 4.49, 10.55], [4.22, 2.39, 0.77], [9.13, 10.13, 9.59], [4.93, 6.4, 12.8], [6.01, 9.87, 0.31], [8.6, 7.16, 12.53], [11.34, 12.17, 3.01], [0.81, 12.44, 5.17], [7.41, 0.15, 0.4], [2.07, 1.38, 7.39], [12.63, 3.92, 11.08], [11.69, 7.16, 10.11], [13.31, 1.67, 4.05], [1.38, 5.76, 9.01], [7.96, 12.33, 12.28], [14.25, 4.08, 0.95], [11.17, 1.38, 0.38], [10.78, 3.84, 7.62], [6.16, 11.34, 7.91], [3.37, 9.52, 2.87], [5.19, 0.62, 10.85], [10.89, 5.46, 14.24], [11.83, 5.7, 4.41], [0.39, 13.86, 0.87], [11.6, 12.19, 12.97], [11.91, 10.61, 7.4], [0.29, 10.17, 1.24], [1.4, 14.07, 10.78], [8.39, 8.36, 3.14], [3.56, 12.71, 14.2]]}}, "density": {"method": "The volume that VASP's r²SCAN+rVV10 gave after the learned potential's quench.", "known_error": "It was about 4% under the measured density in 32 chalcogenide glasses and films.", "g_per_cm3": 5.28}, "thermal_conductivity": {"method": "Calculated by the harmonic theory of Allen and Feldman, in r²SCAN+rVV10 without spin, by our plane-wave PAW DFT code. That relaxed the cell's atoms again at its volume, to 0.003 eV/Å, and found its force constants by perturbation theory, at 300 eV and Γ. They were interpolated to 4×4×4 wavevectors, with the long-ranged forces of the Born charges. A mode's diffusivity sums its couplings to the others by the heat flux, and we gave that sum's delta function a Gaussian's standard deviation of 0.38 meV, which is four spacings of the lower half of the modes. The modes have Bose–Einstein statistics, and the structure is frozen at every temperature. Anharmonicity, the long free paths of sound waves, any electrons' heat and a film's interfaces are left out.", "known_error": "It usually reads low, and it failed its check on changes. For about 35 chalcogenide glasses and films at room temperature, it gave a median of about 0.75 of the measured value, and 0.6 to 1.15 for eight in ten. Most bulk selenides read about 0.7, as did Ge₂Sb₂Te₅, the best-measured film, while one laboratory's films and two Te-rich glasses mostly read high. It followed the changes among bulk Ge–Ga–Se glasses, but among like tellurides it did worse than assuming none. Other temperatures are unchecked, and many such glasses soften or crystallise below 600 K.", "at_300_k_w_per_m_k": 0.158, "along_x_y_and_z_at_300_k_w_per_m_k": [0.158, 0.188, 0.127], "by_temperature_w_per_m_k": {"100 K": 0.146, "150 K": 0.153, "200 K": 0.156, "250 K": 0.157, "300 K": 0.158, "400 K": 0.159, "500 K": 0.159, "600 K": 0.159}}, "dielectric_response": {"method": "Perturbation theory in r²SCAN+rVV10 by our DFT code, on one shifted k-point, with the ions' part from the harmonic modes at Γ. One soft mode can dominate that part in a cell.", "known_error": "These weren't checked against measurements, and defect levels in a quenched cell's gap can inflate them. In 99 chalcogenide cells the electronic constant was a median 6% above that of a method in VASP, and the static one 9%. In this cell, the program warned that the k-points may be too few for this response.", "electronic_dielectric_constant": 17.2, "static_dielectric_constant": 28.0, "mean_born_charges_e": {"As": -0.05, "Ge": 1.94, "Te": -1.57}}, "run_times": ["r²SCAN+rVV10 relaxation, perturbation theory with a field and Allen–Feldman sums in our DFT code (100 atoms): 1,288 s on 16 vCPUs (AMD EPYC)."]}